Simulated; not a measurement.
{"formula": "Tl3CdNp2O9", "space_group": "P-3m1", "property": "Bader charges", "method": {"name": "r²SCAN+U (U = 1 eV on Np), with Bader's analysis of the density", "program": "our DFT code", "known_error": "In our tests on over 100 crystals, our DFT code's and VASP's mean charges of an element differed by 0.01 e in the median, and by about 0.3 e at most, in perchlorates, where our DFT code's match a calculation with all the electrons."}, "notes": ["A Bader charge is not an oxidation state: in a salt it's usually smaller, and in an alloy it also counts how the atoms share the space.", "Our own script averages the atoms' charges, and gives any maximum of the density on a bond between two like atoms of a non-metal or metalloid to those atoms.", "Electrons between the atoms, as in an electride, count as an atom's unless the density has a maximum there.", "The values leave out spin–orbit coupling.", "The remaining notes are on the crystal's structure and ground state.", "The ground state's moments on neptunium are the spins alone, without the orbital moments that spin–orbit coupling brings. The real moments on neptunium, and their order, may be quite different, or they may vanish.", "r²SCAN+U can choose the wrong magnetic order, or give one to a crystal that really has none."], "caution": "The crystal's structure or ground state is in some doubt; see the notes after the results.", "structure": {"cell": {"a": 6.03, "c": 7.445}, "sites": [["Tl", "1a", 0, 0, 0], ["Tl", "2d", "1/3", "2/3", 0.3536], ["Cd", "1b", 0, 0, 0.5], ["Np", "2d", "1/3", "2/3", 0.8338], ["O", "3e", 0.5, 0, 0], ["O", "6i", 0.1757, 0.8243, 0.681]], "relaxed_in": "r²SCAN+U (U = 1 eV on Np)", "starting_structure": "a calculated one from the Alexandria database"}, "values": {"mean_charges_e": {"Tl": 0.86, "Cd": 1.4, "Np": 2.82, "O": -1.07}, "mean_basin_volumes_Å3": {"Tl": 24.3, "Cd": 13.7, "Np": 13.7, "O": 13.4}}, "ground_state": {"method": "r²SCAN+U", "program": "our DFT code", "energy_above_hull_meV_per_atom": 99, "magnetic_order": "antiferromagnetic"}, "notes_on_the_results": {"notes": ["The remaining notes are on the crystal's structure and ground state.", "The ground state's Fermi level lies about 0.3 eV below a gap of about 1.9 eV, with 2 holes between them for every 30 atoms.", "The crystal comes out as a metal with its U, which suits insulators: a U favours moments, and an order of charges or orbitals that would open a gap can be missed."]}, "run_times": {"this_property": ["Our DFT code, r²SCAN+U single point with Bader charges (30 atoms, 243 k-points, spin-polarised): 56 s on 16 vCPUs (Intel Xeon)."]}}